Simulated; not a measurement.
{"formula": "Nb6VRh", "space_group": "I4/mmm", "property": "relaxed structure and formation energy", "method": {"name": "r²SCAN", "program": "dft", "known_error": "On magnetic metals in our tests, it missed measured formation enthalpies by 0.08 eV per atom and volumes by 2% on average. Its competing phases and elements may have used any of our builds. Put on one zero, their energies agreed within 0.13 meV per atom in nine of ten, but about one magnetic run in fifty ended in another state."}, "notes": ["A learned potential took the relaxation's first steps, and DFT finished it. No distortion of lower symmetry was looked for, except any that an order of spins or orbitals brings, so the crystal may be unstable against one.", "The hull is built from a list of measured and predicted phases of these elements, in the same method. Most of those were relaxed by a learned potential and then loosely by DFT, which in a few left the potential's cell as it was.", "In our tests the cohesive energies of 22 transition metals missed by 0.4 eV per atom on average, and a compound carries its elements' errors in proportion.", "The states at the Fermi level are averaged over about 0.1 eV.", "A label such as Nb1 counts that element's sites, in the structure's order.", "The formation energy is relative to bcc Nb, bcc V and fcc Rh.", "Our list of phases has no other structure of this formula, so none was compared."], "caution": "Some of these results are doubtful; see the notes after them.", "values": {"formation_energy_eV_per_atom": -0.133, "energy_above_hull_meV_per_atom": 47, "cohesive_energy_eV_per_atom": 6.22, "band_gap_eV": 0.0, "states_at_fermi_level_per_eV_per_atom": 0.73, "unenhanced_sommerfeld_coefficient_mJ_per_K2_per_mol_of_atoms": 1.71, "density_g_per_cm3": 8.75, "volume_Å3_per_atom": 16.88, "magnetic_order": "antiferromagnetic", "kind_of_order_is_decided_in_this_method": false, "net_moment_μB_per_formula_unit": 0.0, "dimensions_of_bonding": 3, "is_polar": false, "nearest_neighbours_Å": {"Nb–Nb": 2.78, "Nb–Rh": 2.78, "Nb–V": 2.78}, "neighbours": {"Nb1": "12 Nb (4 at 2.78, 4 at 2.85 and 4 at 3.24 Å), 1 V at 3.17 Å and 1 Rh at 3.28 Å", "Nb2": "2 V at 2.78 Å, 2 Rh at 2.78 Å and 10 Nb at 2.78 to 3.29 Å", "V": "10 Nb (8 at 2.78 and 2 at 3.17 Å) and 4 Rh at 3.24 Å", "Rh": "10 Nb (8 at 2.78 and 2 at 3.28 Å) and 4 V at 3.24 Å"}, "lowest_mixture_of_other_formulas": [{"formula": "Nb8Rh", "space_group": "I4/mmm", "share_of_atoms": 0.75, "formation_energy_eV_per_atom": -0.157, "structure_is_from": "OQMD"}, {"formula": "Nb2V3Rh", "space_group": "P6_3/mmc", "share_of_atoms": 0.25, "formation_energy_eV_per_atom": -0.252, "structure_is_by_analogy": true}], "energy_above_that_mixture_meV_per_atom": 47}, "structure": {"cell": {"a": 4.577, "c": 12.889}, "sites": [["Nb", "4e", 0, 0, 0.2456], ["Nb", "8g", 0, 0.5, 0.1225], ["V", "2a", 0, 0, 0], ["Rh", "2b", 0, 0, 0.5]], "relaxed_in": "r²SCAN", "before_relaxation": {"source": "a calculated one from the Alexandria database", "space_group": "I4/mmm", "cell": {"a": 4.601, "c": 12.982}, "sites": [["Nb", "4e", 0, 0, 0.2455], ["Nb", "8g", 0, 0.5, 0.1224], ["V", "2a", 0, 0, 0], ["Rh", "2b", 0, 0, 0.5]]}}, "notes_on_the_results": {"notes": ["The magnetic order is undecided, since the lowest states are too close to rank with confidence. Only some starts reach its moments, and DFT often gives such a metal moments that the real one lacks, so this one's may not be real."]}, "run_times": {"relaxation_and_ground_state": ["The learned potential PET-OMat, first guess at the structure, which DFT may not use (8 atoms): 9 s on 4 vCPUs (AMD EPYC).", "r²SCAN single point, 10 runs: from 6 s (8 atoms, 75 k-points, spin-polarised) to 24 s (16 atoms, 128 k-points, spin-polarised, light settings) on 4 vCPUs (AMD EPYC), summing to 1.9 min.", "r²SCAN single point, 3 runs (16 atoms, spin-polarised): from 14 s (128 k-points, light settings) to 35 s (400 k-points) on 16 vCPUs (AMD EPYC), summing to 69 s.", "r²SCAN relaxation, 6 runs (5 steps): from 9 s (8 atoms, 256 k-points, spin-polarised) to 27 s (16 atoms, 128 k-points, spin-polarised) on 16 vCPUs (AMD EPYC), summing to 81 s.", "r²SCAN single point with band energies (16 atoms, 400 k-points, bands at 138 k-points, spin-polarised): 63 s on 16 vCPUs (AMD EPYC).", "Together these used 65 vCPU-minutes."]}}